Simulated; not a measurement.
{"material": "amorphous SiO₂/largely crystalline HfO₂ with an oxide layer of 50% Be and 50% Sn", "family": "dipole layers between amorphous silica and largely crystalline hafnia", "design": {"dopant": "Sn", "codopant": "Be", "share": 50}, "added_cations_1e14_per_cm2": {"Be": 3.63, "Sn": 3.63}, "method": "Learned potentials made this structure. NEP89 quenched the two films, and PET-MAD relaxed them, and then, with every mass set to 25 u, melted the middle of the stack at 5000 K, held it at 3200 K for 4.5 ps, cooled it to 1400 K in 9 ps and then to 100 K, and relaxed it. r²SCAN at 500 eV (PAW, Γ point, dipole correction) then relaxed it for up to 12 steps, towards 0.12 eV/Å. Atoms tagged 0 stayed where the potentials put them, and those tagged 2 moved as one body. The undoped stacks' and crystalline oxides' values were calculated beforehand in the DFT code, with the same PAW files. A threshold shift is the vacuum step of a blank, which is the same stack with a layer of HfO₂, less this stack's.", "check_against_measurements": "This method missed its check: for six elements, differences between mean shifts were 0.32 V off, where 0.25 was allowed and predicting no change gives 0.44. That supports a large change's direction, and not its size. The other quantities are unchecked. No measured shift was compared for Be. No measured shift was compared for Sn.", "limits": "There is no silicon channel, gate metal or fixed charge, and the layer was put at the interface by hand. The potentials have no explicit long-range electrostatics. PET-MAD's energies favour large dipoles more than r²SCAN's do, so it probably exaggerates differences between layers. The slab's free faces can set its gap. The melt's height is fixed by an assumed volume for each oxide, which the added thickness mostly repeats.", "note": "This is one small glass. Its step scatters from glass to glass by 0.6 to 1.2 V, depending on the layer, so only the mean of many is a prediction. A state's shares are as the DFT code divides it among the atoms, and another division would give other shares.", "zero_of_the_shifts": "The blank only adds HfO₂ to HfO₂, which should shift nothing, yet its vacuum step lies 0.26 ± 0.05 V from that of the stack with no layer, for an unknown cause. So the zero of these shifts is unsure by about that much, and those from the blank were mostly more negative than the measured ones.", "threshold_shift_of_all_cells_V": {"mean": -0.002, "standard_error": 0.074, "cells": 120, "mean_from_the_stack_with_no_layer": 0.257}, "r2SCAN": {"vacuum_step_hafnia_less_silica_eV": -0.534, "slab_gap_eV": 2.125, "highest_filled_state_shares": {"Si": 0.0, "O": 0.95, "Hf": 0.05, "Sn": 0.0, "Be": 0.0}, "lowest_empty_state_shares": {"Si": 0.02, "O": 0.51, "Hf": 0.03, "Sn": 0.42, "Be": 0.02}, "threshold_shift_V": -1.092, "largest_force_left_eV_per_angstrom": 0.137, "dopants": {"Be": {"effective_coordination_number": 3.3, "oxygen_bond_angstrom": 1.598, "share_of_its_oxygens_on_Si": 0.22, "share_of_its_oxygens_on_Hf": 0.44}, "Sn": {"effective_coordination_number": 3.76, "oxygen_bond_angstrom": 2.032, "share_of_its_oxygens_on_Si": 0.5, "share_of_its_oxygens_on_Hf": 0.36}}, "Si_O_Si_bridges": 41, "oxygens_on_one_Si": 14, "O_O_bonds": 1}, "structure_from_the_learned_potentials": {"cell_angstrom": [10.5, 10.5, 29.0], "elements": "Si Si O O Si O O Si O Si Si Si O O O O Si Si O O O O Si O O O O O Si O Si O O O O O Si O Si O Si O O O O O O O O O Si O Si Si Si Si O Si O O O O O Si Si O O O O O O Si O O O O O O Hf O O O O O Hf O O Hf O Hf O O Hf O O O Hf Hf O Hf Hf O O Hf O O O O Hf Hf O Hf Hf Hf O O O O Hf O O O O O O O Hf O Hf Hf O O Hf O O O O Hf Hf Hf O Hf O O Sn Be O O O O O O O O O Be Sn Be O O Sn Sn Be O", "tags": "10011110111001011101001010100101101010011100011111101000111000010011101011221221211222222111112112122221121222212121111222111111212221212121112211111111111111111111", "positions_angstrom": [[8.296, 8.015, 14.978], [10.06, 7.42, 6.588], [2.42, 7.739, 7.726], [3.678, 8.101, 10.084], [0.032, 6.096, 15.338], [0.674, 3.601, 9.637], [6.562, 3.883, 10.809], [6.4, 3.985, 7.134], [5.426, 0.101, 11.003], [1.296, 1.538, 12.157], [9.672, 0.041, 15.936], [7.18, 6.887, 6.281], [9.618, 8.591, 7.639], [5.211, 9.524, 14.713], [2.889, 2.609, 8.65], [0.642, 9.506, 10.206], [0.05, 4.077, 11.028], [7.822, 3.731, 9.847], [6.654, 5.325, 6.191], [1.25, 6.204, 14.207], [2.307, 5.9, 5.93], [6.117, 7.909, 5.551], [5.18, 4.508, 11.37], [0.992, 3.598, 7.124], [9.278, 9.291, 14.983], [8.722, 7.001, 5.722], [0.662, 7.979, 12.353], [6.251, 1.048, 8.698], [8.091, 9.01, 8.004], [3.772, 0.87, 15.674], [3.432, 8.661, 8.576], [2.154, 1.012, 10.79], [2.933, 9.679, 13.201], [0.709, 1.144, 8.572], [8.364, 2.155, 9.701], [4.889, 4.062, 7.704], [1.369, 6.556, 12.625], [2.571, 5.163, 8.405], [4.986, 8.916, 6.176], [2.923, 6.682, 12.201], [1.561, 0.143, 9.516], [10.23, 4.533, 15.554], [0.806, 8.001, 5.684], [0.138, 6.085, 7.348], [6.625, 2.439, 6.553], [4.864, 4.072, 12.84], [7.778, 1.365, 10.81], [5.096, 8.297, 12.328], [0.428, 0.224, 12.556], [9.021, 4.512, 10.636], [4.174, 7.305, 11.409], [2.778, 10.134, 8.569], [0.055, 9.357, 11.75], [1.266, 2.675, 8.459], [3.678, 4.028, 8.77], [6.469, 0.862, 7.073], [4.034, 4.062, 10.323], [5.57, 8.215, 13.902], [8.76, 10.395, 17.363], [7.447, 4.266, 8.333], [7.717, 10.283, 7.017], [4.834, 8.659, 7.782], [3.55, 8.438, 5.489], [6.71, 0.333, 10.054], [1.484, 5.181, 7.179], [7.299, 7.582, 7.767], [9.248, 1.425, 15.213], [7.542, 9.462, 9.516], [7.22, 8.062, 13.674], [5.354, 0.035, 6.148], [5.246, 6.13, 11.108], [2.321, 7.546, 6.111], [0.49, 9.61, 18.111], [0.885, 0.118, 15.919], [3.793, 4.362, 23.46], [6.239, 7.856, 23.507], [5.222, 0.93, 19.505], [6.558, 6.104, 21.695], [7.675, 0.856, 21.975], [5.293, 1.537, 13.664], [3.838, 6.101, 21.499], [5.563, 2.731, 17.819], [2.658, 7.77, 19.791], [9.092, 9.604, 21.498], [7.676, 4.355, 21.981], [9.046, 7.856, 23.456], [3.792, 0.857, 23.45], [2.427, 7.853, 21.977], [6.234, 0.852, 23.5], [9.136, 3.071, 16.23], [2.594, 1.906, 13.033], [0.339, 6.89, 16.7], [9.427, 9.693, 19.375], [8.035, 6.03, 18.004], [9.04, 0.858, 23.452], [8.114, 2.673, 18.039], [1.562, 7.92, 18.016], [10.34, 6.104, 23.084], [0.064, 2.3, 17.579], [2.427, 4.355, 21.981], [5.092, 9.602, 23.079], [6.557, 2.606, 21.693], [1.312, 9.605, 21.697], [6.802, 4.379, 18.184], [10.499, 4.415, 19.325], [6.238, 4.351, 23.511], [0.27, 2.786, 12.002], [9.086, 2.609, 21.499], [5.089, 6.103, 23.087], [2.424, 0.856, 21.98], [3.837, 2.612, 21.501], [9.416, 6.006, 19.46], [7.678, 7.854, 21.981], [4.035, 2.686, 19.344], [1.308, 6.104, 21.69], [0.085, 0.923, 19.746], [5.171, 7.708, 19.501], [7.969, 8.079, 19.701], [9.563, 2.672, 19.45], [9.044, 4.362, 23.457], [3.84, 9.602, 21.495], [1.307, 2.605, 21.69], [2.922, 9.686, 17.911], [7.979, 0.712, 19.784], [2.788, 4.327, 19.892], [0.012, 7.65, 19.387], [1.49, 0.898, 18.186], [7.215, 3.877, 16.131], [10.339, 9.603, 23.086], [3.945, 5.991, 19.416], [0.989, 7.852, 23.507], [0.983, 0.856, 23.509], [5.089, 2.604, 23.086], [5.28, 4.467, 19.546], [0.987, 4.352, 23.507], [7.961, 4.322, 19.913], [3.796, 7.855, 23.449], [4.261, 9.616, 19.38], [10.338, 2.605, 23.084], [6.726, 7.705, 18.124], [2.714, 0.96, 19.852], [6.732, 0.924, 18.048], [6.563, 9.603, 21.687], [9.086, 6.106, 21.499], [7.852, 7.566, 11.524], [3.654, 2.298, 16.272], [4.995, 6.807, 14.491], [0.69, 5.393, 11.71], [4.555, 3.33, 15.474], [2.833, 6.111, 17.651], [8.971, 9.182, 11.789], [7.336, 7.967, 16.231], [6.38, 1.254, 16.05], [9.198, 6.73, 14.609], [5.435, 6.097, 17.471], [5.98, 2.833, 16.147], [4.089, 0.608, 12.432], [5.338, 0.611, 15.065], [2.719, 8.041, 15.93], [5.909, 9.568, 17.986], [2.653, 9.87, 15.17], [3.992, 6.481, 16.109], [4.815, 3.048, 13.943], [2.923, 2.356, 17.642]]}, "structure_after_r2SCAN": {"cell_angstrom": [10.5, 10.5, 29.0], "elements": "Si Si O O Si O O Si O Si Si Si O O O O Si Si O O O O Si O O O O O Si O Si O O O O O Si O Si O Si O O O O O O O O O Si O Si Si Si Si O Si O O O O O Si Si O O O O O O Si O O O O O O Hf O O O O O Hf O O Hf O Hf O O Hf O O O Hf Hf O Hf Hf O O Hf O O O O Hf Hf O Hf Hf Hf O O O O Hf O O O O O O O Hf O Hf Hf O O Hf O O O O Hf Hf Hf O Hf O O Sn Be O O O O O O O O O Be Sn Be O O Sn Sn Be O", "tags": "10011110111001011101001010100101101010011100011111101000111000010011101011221221211222222111112112122221121222212121111222111111212221212121112211111111111111111111", "positions_angstrom": [[8.676, 7.899, 14.8], [10.06, 7.42, 6.588], [2.42, 7.739, 7.726], [3.766, 8.142, 10.076], [0.327, 5.917, 15.204], [0.677, 3.607, 9.623], [6.581, 3.794, 10.758], [6.4, 3.985, 7.134], [5.506, 0.105, 11.036], [1.44, 1.568, 12.143], [10.187, -0.153, 15.729], [7.18, 6.887, 6.281], [9.618, 8.591, 7.639], [5.551, 9.479, 14.62], [2.889, 2.609, 8.65], [0.765, 9.487, 10.212], [0.111, 4.087, 11.036], [7.868, 3.71, 9.83], [6.654, 5.325, 6.191], [1.526, 6.079, 14.084], [2.307, 5.9, 5.93], [6.117, 7.909, 5.551], [5.248, 4.532, 11.288], [0.992, 3.598, 7.124], [9.761, 9.091, 14.784], [8.722, 7.001, 5.722], [0.876, 7.986, 12.353], [6.251, 1.048, 8.698], [8.091, 9.01, 8.004], [4.192, 0.922, 15.455], [3.432, 8.661, 8.576], [2.18, 1.093, 10.729], [3.214, 9.652, 13.304], [0.709, 1.144, 8.572], [8.418, 2.141, 9.628], [4.889, 4.062, 7.704], [1.557, 6.539, 12.538], [2.571, 5.163, 8.405], [4.986, 8.916, 6.176], [3.111, 6.639, 12.11], [1.595, 0.175, 9.517], [10.573, 4.344, 15.373], [0.806, 8.001, 5.684], [0.138, 6.085, 7.348], [6.625, 2.439, 6.553], [4.976, 4.203, 12.8], [7.852, 1.373, 10.755], [5.347, 8.212, 12.275], [0.617, 0.229, 12.554], [9.055, 4.467, 10.664], [4.349, 7.308, 11.341], [2.778, 10.134, 8.569], [0.233, 9.356, 11.772], [1.266, 2.675, 8.459], [3.678, 4.028, 8.77], [6.469, 0.862, 7.073], [4.045, 4.061, 10.319], [5.908, 8.128, 13.824], [9.328, 10.198, 17.175], [7.447, 4.266, 8.333], [7.717, 10.283, 7.017], [4.834, 8.659, 7.782], [3.55, 8.438, 5.489], [6.746, 0.341, 10.05], [1.484, 5.181, 7.179], [7.299, 7.582, 7.767], [9.735, 1.207, 14.974], [7.575, 9.466, 9.517], [7.551, 8.018, 13.536], [5.354, 0.035, 6.148], [5.373, 6.123, 10.91], [2.321, 7.546, 6.111], [1.11, 9.419, 18.053], [1.369, -0.084, 15.826], [4.309, 4.216, 23.237], [6.754, 7.71, 23.285], [5.713, 0.804, 19.315], [7.074, 5.958, 21.473], [8.191, 0.71, 21.753], [5.612, 1.649, 13.534], [4.353, 5.955, 21.276], [5.976, 2.609, 17.608], [3.171, 7.662, 19.509], [9.608, 9.458, 21.276], [8.192, 4.209, 21.759], [9.562, 7.71, 23.234], [4.308, 0.711, 23.228], [2.943, 7.707, 21.754], [6.749, 0.706, 23.278], [9.511, 2.839, 15.989], [2.778, 1.943, 12.964], [0.668, 6.678, 16.578], [9.956, 9.526, 19.173], [8.469, 5.898, 17.791], [9.556, 0.712, 23.229], [8.537, 2.526, 17.817], [2.024, 7.667, 17.785], [10.856, 5.958, 22.862], [0.461, 2.151, 17.329], [2.943, 4.209, 21.759], [5.608, 9.456, 22.856], [7.073, 2.46, 21.47], [1.828, 9.459, 21.475], [7.257, 4.257, 17.992], [10.975, 4.262, 19.085], [6.753, 4.205, 23.288], [0.408, 2.83, 12.034], [9.602, 2.463, 21.276], [5.605, 5.957, 22.864], [2.939, 0.71, 21.757], [4.352, 2.466, 21.278], [9.886, 5.848, 19.225], [8.194, 7.708, 21.758], [4.491, 2.558, 19.152], [1.824, 5.958, 21.467], [0.565, 0.814, 19.517], [5.651, 7.59, 19.302], [8.468, 7.939, 19.474], [10.011, 2.54, 19.219], [9.56, 4.216, 23.234], [4.356, 9.456, 21.272], [1.822, 2.459, 21.467], [3.487, 9.621, 17.492], [8.472, 0.572, 19.553], [3.282, 4.183, 19.691], [0.512, 7.447, 19.196], [1.913, 0.793, 17.947], [7.619, 3.767, 15.928], [10.855, 9.457, 22.864], [4.448, 5.845, 19.198], [1.504, 7.706, 23.284], [1.499, 0.71, 23.286], [5.605, 2.458, 22.863], [5.772, 4.313, 19.382], [1.503, 4.206, 23.284], [8.457, 4.168, 19.685], [4.312, 7.709, 23.227], [4.721, 9.499, 19.135], [10.854, 2.459, 22.861], [7.175, 7.568, 17.941], [3.215, 0.738, 19.598], [7.186, 0.794, 17.883], [7.079, 9.457, 21.465], [9.602, 5.96, 21.276], [8.058, 7.574, 11.382], [4.023, 2.3, 16.127], [5.458, 6.696, 14.414], [0.774, 5.447, 11.604], [4.87, 3.482, 15.39], [3.261, 5.801, 17.487], [9.152, 9.176, 11.753], [7.731, 7.913, 16.058], [6.843, 1.206, 15.839], [9.486, 6.544, 14.476], [5.874, 5.916, 17.321], [6.416, 2.754, 16.008], [4.26, 0.624, 12.543], [5.747, 0.642, 14.907], [3.228, 7.706, 15.821], [6.371, 9.453, 17.788], [3.307, 9.652, 15.33], [4.42, 5.976, 15.886], [5.107, 3.139, 13.84], [3.319, 2.291, 17.483]]}, "run_times": ["melt and quench of 2 cells with the learned potential PET-MAD, 64 runs (164 atoms): 2,167 to 7,486 s each on 4 vCPUs (AMD EPYC, Intel Xeon).", "r²SCAN relaxation, 128 runs (164 atoms): 135 to 988 s each on 16 vCPUs (AMD EPYC, Intel Xeon).", "HSE06 single point, 4 runs (164 atoms): 730 to 1,393 s each on 16 vCPUs (AMD EPYC, Intel Xeon)."]}